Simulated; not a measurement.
{"formula": "PtCrSe4", "space_group": "C2/m", "property": "orbital make-up of the electronic states", "method": {"name": "r²SCAN+rVV10, with Löwdin's projections of the states", "program": "our DFT code", "known_error": "In our tests on 61 crystals, our DFT code and VASP agreed within 0.05 eV on a centre and 1 point on a share nine times in ten, but another choice of orbitals often changes a share by 10 to 60% of itself, and typically moves a centre by 0.1 eV, or by 0.3 for an early metal's d and 0.7 for a metal's p."}, "notes": ["Our DFT code projects the states on free atoms' orbitals, made orthogonal by Löwdin's method, and our own script averages over energy, so counts and shares are approximate.", "A shell's centre is the mean energy of the middle 80% of its filled states, over all its element's atoms, and its marks are the means around their 10% and 90% points. Its count includes its share of the bonds, so a formally empty shell has one too.", "Energies are from the Fermi level, and states are counted down to −12 eV, or −17 for Cr 3d and Se 4p. A shell may have gaps between its marks, so its centre is a mean and needn't be a level. Weight in a distant band can pull a mark far out, and the centre too.", "Densities of states are of both spins, and are converged to about 5%, except beside narrow peaks and in dips. Those at the Fermi level are averaged over about 0.1 eV, so beside a steep edge they take in its tail.", "The rest of the states lies in shells that aren't named, such as most elements' outer s, or in no orbital, as between the atoms. Most metals' empty p shells aren't projected on, so their neighbours' counts and shares take in part of that weight.", "These states are calculated without spin–orbit coupling, which would split Pt 5d and Se 4p.", "The remaining notes are on the crystal's structure and ground state.", "Without a U, r²SCAN+rVV10 can turn an insulating sulfide or selenide with moments into a metal, as r²SCAN did GaV₄S₈ in our tests, though most such metals had no gap in HSE06 either.", "r²SCAN+rVV10 can give a metal moments that are too large, or that the real one lacks, and can choose the wrong order."], "structure": {"cell": {"a": 12.331, "b": 3.689, "c": 6.313, "beta": 120.63}, "sites": [["Pt", "2a", 0, 0, 0], ["Cr", "2d", 0, 0.5, 0.5], ["Se", "4i", 0.1271, 0, 0.4636], ["Se", "4i", 0.3733, 0, 0.0377]], "relaxed_in": "r²SCAN+rVV10", "starting_structure": "a calculated one from the Alexandria database"}, "values": {"filled_shells": {"Pt 5d": {"electrons_per_atom": 8.4, "centre_eV": -3.87, "lower_mark_eV": -5.6, "upper_mark_eV": -1.5}, "Cr 3d": {"electrons_per_atom": 4.8, "centre_eV": -1.88, "lower_mark_eV": -4.9, "upper_mark_eV": -0.7}, "Se 4p": {"electrons_per_atom": 4.3, "centre_eV": -2.97, "lower_mark_eV": -5.6, "upper_mark_eV": -0.6}}, "states_at_the_fermi_level_per_eV_per_atom": 0.39, "mean_states_per_eV_per_atom_in_ranges_from_the_fermi_level": {"−1.5 to 0 eV": 0.84, "−0.3 to 0 eV": 0.51, "0 to 0.3 eV": 0.26, "0 to 1.5 eV": 0.2}, "shares_at_the_fermi_level_percent": {"Se 4p": 77, "Cr 3d": 12, "Pt 5d": 7, "the rest": 4}, "states_at_the_fermi_level_per_eV_per_atom_of_its_element": {"Pt 5d": 0.16, "Cr 3d": 0.28, "Se 4p": 0.45}}, "ground_state": {"method": "r²SCAN+rVV10", "program": "our DFT code", "energy_above_hull_meV_per_atom": 37, "magnetic_order": "antiferromagnetic"}, "notes_on_the_results": {"notes": ["Within 1.5 eV of the Fermi level the density of states, per eV and atom and averaged over about 0.1 eV, is highest (1.20) at −1.05 eV. Within 1.5 eV of the Fermi level it is lowest (0.083) at +0.85 eV."]}, "run_times": {"this_property": ["Our DFT code, r²SCAN+rVV10 single point with density of states (12 atoms, 10×10×10 k-mesh, 19×19×19 k-mesh for the density of states, spin-polarised): 4.6 min on 16 vCPUs (AMD EPYC)."]}}